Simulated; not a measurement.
{"formula": "Ti4Ta2C5", "space_group": "C2/m", "property": "electric field gradients and quadrupole couplings", "method": {"name": "r²SCAN", "program": "dft", "known_error": "In our tests on 74 crystals, 83 quadrupole couplings of various elements lay typically 10% from the measured ones, and within 25% four times in five, though small ones can be far off."}, "notes": ["The gradients are for atoms at rest. Vzz is the tensor's principal value of largest size. A coupling is the size of eQVzz/h, for the isotope's tabulated quadrupole moment Q (Stone, IAEA, INDC(NDS)-0833, 2021). A site's number counts its element's sites in the structure's order.", "Spin–orbit coupling is left out, which can move the gradients at and beside Ta. In our tests it moved some heavy elements' by next to nothing, and Bi's in Bi₂Se₃ by over half."], "caution": "Some of these results are doubtful; see the notes after them.", "structure": {"cell": {"a": 5.374, "b": 9.313, "c": 5.345, "beta": 109.67}, "sites": [["Ti", "8j", 0.239, 0.1778, 0.247], ["Ta", "4i", 0.236, 0, 0.7651], ["C", "2a", 0, 0, 0], ["C", "4g", 0, 0.3323, 0], ["C", "4h", 0, 0.1684, 0.5]], "relaxed_in": "r²SCAN", "starting_structure": "a calculated one, made by putting other elements into a structure from the Materials Project or the Crystallography Open Database and relaxing it with the learned potential PET-OMat"}, "values": {"sites": {"Ti": {"Vzz_1e21_V_per_m2": 3.35, "asymmetry": 0.15, "Vzz_axis": "towards a neighbouring C", "isotope": "49Ti", "quadrupole_coupling_size_MHz": 20.0, "highest_NQR_line_MHz": 4.27}, "Ta": {"Vzz_1e21_V_per_m2": 23.0, "asymmetry": 0.23, "isotope": "181Ta", "quadrupole_coupling_size_MHz": 1765, "highest_NQR_line_MHz": 376}, "C1": {"Vzz_1e21_V_per_m2": -1.53, "asymmetry": 0.23}, "C2": {"Vzz_1e21_V_per_m2": 0.9, "asymmetry": 0.18}, "C3": {"Vzz_1e21_V_per_m2": -0.21, "asymmetry": 0.77}}}, "ground_state": {"method": "r²SCAN", "program": "dft", "energy_above_hull_meV_per_atom": 0, "magnetic_order": "none"}, "notes_on_the_results": {"notes": ["Among the atoms of Ti, Vzz lies along 2 different directions.", "At Ta, C1, C2 and C3, a coarser mesh of k-points may change the gradient by up to a quarter, or by 0.04 × 10²¹ V/m² where it is small."]}, "run_times": {"this_property": ["r²SCAN single point with electric field gradients, 2 runs (11 atoms): 6 s (9×9×9 k-mesh) and 16 s (12×12×12 k-mesh) on 16 vCPUs (AMD EPYC)."]}}